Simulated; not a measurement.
{"formula": "Bi3TeCl7", "space_group": "P3m1", "property": "electric field gradients and quadrupole couplings", "method": {"name": "r²SCAN+rVV10", "program": "dft", "known_error": "In our tests on 74 crystals, 83 quadrupole couplings of various elements lay typically 10% from the measured ones, and within 25% four times in five, though small ones can be far off."}, "notes": ["The gradients are for atoms at rest. Vzz is the tensor's principal value of largest size. A coupling is the size of eQVzz/h, for the isotope's tabulated quadrupole moment Q (Stone, IAEA, INDC(NDS)-0833, 2021, and for Bi arXiv:2503.19488). A site's number counts its element's sites in the structure's order. The gradients are calculated with harder PAW data than usual, which can change the gradients at elements other than Bi by about a tenth.", "Spin–orbit coupling is left out, which can move the gradients at and beside Bi and Te. In our tests it moved some heavy elements' by next to nothing, and Bi's in Bi₂Se₃ by over half.", "The remaining notes are on the crystal's structure and ground state.", "Without spin–orbit coupling, the gap in r²SCAN+rVV10 of a compound of Pb, Bi or Po can be far wider than the real one, as it is in PbTe and Bi₂Te₃.", "With spin–orbit coupling a gap in r²SCAN+rVV10 is usually too narrow, so it needn't be nearer the real one than the gap without."], "structure": {"cell": {"a": 8.133, "c": 6.244}, "sites": [["Bi", "3d", 0.165, 0.835, 0], ["Te", "1a", 0, 0, 0.3044], ["Cl", "1b", "1/3", "2/3", 0.7227], ["Cl", "3d", 0.4912, 0.5088, 0.2367], ["Cl", "3d", 0.8358, 0.1642, 0.7637]], "relaxed_in": "r²SCAN+rVV10", "starting_structure": "a calculated one, made by putting other elements into a structure from the Materials Project or the Crystallography Open Database and relaxing it with the learned potential PET-OMat"}, "values": {"sites": {"Bi": {"Vzz_1e21_V_per_m2": -50.1, "asymmetry": 0.02, "Vzz_axis": "along its bonds to Cl and Te", "isotope": "209Bi", "quadrupole_coupling_size_MHz": 512, "highest_NQR_line_MHz": 85.3}, "Te": {"Vzz_1e21_V_per_m2": 6.41, "asymmetry": 0.0}, "Cl1": {"Vzz_1e21_V_per_m2": -0.01, "asymmetry": 0.0, "isotope": "35Cl", "quadrupole_coupling_size_MHz": 0.019, "highest_NQR_line_MHz": 0.01}, "Cl2": {"Vzz_1e21_V_per_m2": -11.1, "asymmetry": 0.42, "isotope": "35Cl", "quadrupole_coupling_size_MHz": 22.0, "highest_NQR_line_MHz": 11.3}, "Cl3": {"Vzz_1e21_V_per_m2": -9.63, "asymmetry": 0.07, "isotope": "35Cl", "quadrupole_coupling_size_MHz": 19.0, "highest_NQR_line_MHz": 9.52}}}, "ground_state": {"method": "r²SCAN+rVV10", "program": "dft", "energy_above_hull_meV_per_atom": 47, "magnetic_order": "none"}, "notes_on_the_results": {"notes": ["Among the atoms of Bi, Vzz lies along 3 different directions.", "By Löwdin's projections, Bi's p orbital along the axis of Vzz holds 0.79 electrons, and the two across it 0.60 each on average. These counts move charge from anions to cations, so they compare only between sites with like neighbours, and to about 0.03 electron. In our tests an imbalance of under 0.2 electron followed the gradient poorly."]}, "run_times": {"this_property": ["r²SCAN+rVV10 single point with electric field gradients (11 atoms, 150 k-points, 800 eV cutoff): 78 s on 4 vCPUs (Intel Xeon).", "r²SCAN+rVV10 single point (11 atoms, 150 k-points): 40 s on 4 vCPUs (Intel Xeon).", "Together these used 7.9 vCPU-minutes."]}}